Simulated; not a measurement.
{"what": "Modifying a surface, as before an etch: H replaced by I, on Ge(110), with one H on each top Ge atom", "coverage": "12 exchanges in the cell, which is 8.8 per nm², or 2 for each (1×1) cell of the unreconstructed face", "series": "The coverage changes, through 1, 3, 6, 9 and 12 in the cell.", "method": "Plane-wave PAW DFT in our DFT code, with a smooth cutoff centred on 570 eV, a Γ-centred 3×3 mesh, a dipole correction, and Gaussian smearing of 0.02 eV, extrapolated to zero. Slabs and gases were relaxed in r²SCAN+rVV10. RPBE, rev-vdW-DF2 and HSE06 are single points on the r²SCAN+rVV10 structures and lattice, and of those only rev-vdW-DF2 has dispersion. The cell keeps the untreated lattice, so a modified layer can be strained. Energies have no zero-point, thermal or spin–orbit terms, and none is a barrier. Each slab's energy had a search for lower electronic states, spin-polarised ones included (a lighter one in HSE06). Each gas is the lowest of a few shapes, in each functional's own lowest spin, which needn't be the measured ground state.", "starting_surface": "Ge₆₀H₂₄, over 135.8 Å². The slab was cut from the bulk crystal, with 5 atomic layers and an H-capped back. The lowest layer and its H are held.", "search": "Basin hopping with short anneals, on the learned potentials PET-MAD-XS and PET-MAD-S (1.6), which have no spin, tried 15,979 structures, with the added atoms on the surface, in its bonds and beneath it. From the lowest, 200 more were tried on another learned potential. The lowest structures on like materials and with other added elements were also tried here, first on a learned potential. The surface's own atoms could move, but none was added or lost beyond the exchange, which fixes only the net composition. A structure didn't count if a molecule had come off (but for a hydride that hydrogen bonds hold), if two like added atoms had bonded, if one lay among the held atoms, or if it stood over 6 Å above the starting top. DFT calculated 20 of them and relaxed 7, with PET-MAD-S choosing the optimiser's steps. The lowest in this cell needn't be the real surface's form, nor one that it can reach.", "known_errors": "This kind's check against measurements passed for structures, and missed for energies and levels. In r²SCAN+rVV10, 25 bond lengths of adatoms on metals, Si and Ge were off by a mean 1.3% (0.03 Å), and the commonest site was right in all 30 layers, though for I on Ni(100) the lowest structure was a rebuilt one, and not the measured overlayer. It overbound H, O, Cl and I on metals by a mean 12% of the bond to the free atom (0.41 eV in 14 cases, against a mark of 8%), and by 28% in the four with a halogen. On those 14, rev-vdW-DF2 erred by 12% and RPBE by 5%. They take the lowest calculated coverage, which can be below the measured one. In r²SCAN+rVV10, eight changes of a work function, ionisation energy or electron affinity were off by a mean 38% (0.51 eV, against a mark of 25%), and 11 of 12 measured signs were right. The largest error was 87% (2.6 eV), for O on diamond, where the search found a rebuilt layer that the real surface needn't have. No binding energy was checked on a semiconductor. Against nine measured enthalpies of reactions among main-group gases, the bare electronic energies were off by a mean 2% (0.16 eV) in r²SCAN+rVV10, 8% in RPBE, 5% in rev-vdW-DF2 and 2% in HSE06. Against four of tungsten's fluorides, which also lack spin–orbit coupling, r²SCAN+rVV10 overbound by a mean 7% (0.9 eV). Removal energies haven't been checked against measurements, and aren't etch rates. They can jump by several eV between coverages, with how well the hole heals. Of about 1,600 whose remaining atoms another calculation also reached, a fifth were over 10% lower with the rest in its lowest known form. RPBE's removal energies can be far below the others'. In one test each on Si, TiN and HfO₂, relaxing the slabs in RPBE at its own volume raised them by 1, 5 and 19% (up to 0.65 eV), which closed under a fifth of that difference. A second search, twice as hard and from another seed, ended over 0.05 eV a cell above or below the first in 3 of 78 plain overlayers, and in 33 of 76 rebuilt layers. Those 33 differed by a median 3% of the mean reaction energy (0.04 eV), and four by over 10%. On the same structures and one k-point, VASP differed from our DFT code by a mean 0.7% in both 173 reaction energies (0.01 eV) and 100 removal energies (0.03 eV). Lower structures can still have been missed. A rebuilt layer's shift of levels depends on the structure that its search ended in, which all the methods share. In 76 such layers a second search moved it by a mean 22% (0.24 eV) in r²SCAN+rVV10, and by up to 2 eV, with a change of sign. It moved 78 plain overlayers' shifts by a mean 4%, and seven of those by 0.05 to 0.5 eV.", "lowest_structure_in_r²SCAN+rVV10": "Back bonds broken in the cell, besides those of the atoms that were exchanged: 3. Added atoms that lie beneath a neighbour: 0. Atoms other than H, N, O, S and halogens that lie over 1.2 Å from the starting places that they best match: 6 Ge (up to 4.3 Å; 3 lifted by over 1.5 Å, and at most 1.5). New bonds among the surface's own atoms: 3 Ge–Ge.", "reaction_energies_eV (negative is downhill)": [{"reaction": "H(surface) + HI(g) → I(surface) + H₂(g)", "mean_from_the_starting_surface": {"r²SCAN+rVV10": -0.67, "RPBE": -0.23, "rev-vdW-DF2": -0.69, "HSE06": -0.34}, "methods_on_its_sign": "they agree", "mean_from_9_to_12_in_the_cell": {"r²SCAN+rVV10": -0.36, "RPBE": 0.31, "rev-vdW-DF2": -0.39, "HSE06": 0.09}}, {"reaction": "H(surface) + 1/2 I₂(g) → I(surface) + 1/2 H₂(g)", "mean_from_the_starting_surface": {"r²SCAN+rVV10": -0.71, "RPBE": -0.27, "rev-vdW-DF2": -0.7, "HSE06": -0.42}, "methods_on_its_sign": "they agree"}], "taking_off_an_atom": {"about": "The energy to take one atom of the surface into the gas, alone or with ligands from within 5 Å. PET-MAD-S ranked up to 12 unlike atoms that have enough within that reach, mostly with only their own and the nearest others, and DFT relaxed what the easiest of those left behind. That had no further search, so each value is an upper bound on its reaction's energy in this cell. A lone atom was taken from a modified site. Bonds and moves are net changes, since a like atom can drop into the hole. Only these products were tried.", "from_this_surface": [{"leaves_as": "GeI(g)", "its_unpaired_electrons_in_r²SCAN+rVV10": 1, "energy_eV": {"r²SCAN+rVV10": 3.67, "RPBE": 1.5, "rev-vdW-DF2": 2.78, "HSE06": 3.16}, "methods_on_the_sign": "they agree", "bonds_cut": {"Ge–Ge": 3}, "its_ligands": "It had 1 of its 1 ligand already.", "atoms_tried": 5, "largest_move_of_the_rest_Å": 0.55, "doubts": ["Some of these results are doubtful; see the notes after them."], "notes_on_the_results": {"doubts": ["It has little or no gap in r²SCAN+rVV10, and the mesh was chosen for a slab with one."]}}, {"leaves_as": "GeI₂(g)", "its_unpaired_electrons_in_r²SCAN+rVV10": 0, "energy_eV": {"r²SCAN+rVV10": 1.98, "RPBE": -0.53, "rev-vdW-DF2": 1.14, "HSE06": 1.05}, "methods_on_the_sign": "they disagree, though the two with dispersion agree", "bonds_cut": {"Ge–I": 1, "Ge–Ge": 3}, "net_bonds_gained_by_the_rest": {"Ge–I": 1, "Ge–Ge": 1}, "its_ligands": "It had 1 of its 2 ligands, and took 1 from other atoms.", "atoms_tried": 5, "largest_move_of_the_rest_Å": 1.5}, {"leaves_as": "GeI₄(g)", "its_unpaired_electrons_in_r²SCAN+rVV10": 0, "energy_eV": {"r²SCAN+rVV10": 3.05, "RPBE": -0.71, "rev-vdW-DF2": 1.9, "HSE06": 1.64}, "methods_on_the_sign": "they disagree, though the two with dispersion agree", "bonds_cut": {"Ge–I": 3, "Ge–Ge": 3}, "net_bonds_gained_by_the_rest": {"Ge–I": 2}, "its_ligands": "It had 1 of its 4 ligands, and took 3 from other atoms.", "atoms_tried": 3, "largest_move_of_the_rest_Å": 1.07, "doubts": ["Some of these results are doubtful; see the notes after them."], "notes_on_the_results": {"doubts": ["It has little or no gap in r²SCAN+rVV10, and the mesh was chosen for a slab with one."]}}], "from_the_starting_surface": [{"leaves_as": "GeH(g)", "its_unpaired_electrons_in_r²SCAN+rVV10": 1, "energy_eV": {"r²SCAN+rVV10": 5.27, "RPBE": 4.0, "rev-vdW-DF2": 4.51, "HSE06": 5.09}, "methods_on_the_sign": "they agree", "bonds_cut": {"Ge–Ge": 3}, "net_bonds_gained_by_the_rest": {"Ge–Ge": 2}, "its_ligands": "It had 1 of its 1 ligand already.", "atoms_tried": 2, "largest_move_of_the_rest_Å": 1.29, "doubts": ["Some of these results are doubtful; see the notes after them."], "notes_on_the_results": {"doubts": ["It has little or no gap in r²SCAN+rVV10, and the mesh was chosen for a slab with one."]}}]}, "the_modified_layer": {"about": "All in r²SCAN+rVV10, as means over each group. For the surface's own atoms, two numbers are the values before and after the modification. Bonds are judged by distance. A back bond joins two of the starting surface's atoms, other than H and terminal groups, and counts as broken once it's 25% longer or another atom has gone into it. ICOHP (more negative for a stronger covalent bond, and not a bond energy) and the bond order ICOBI come from our DFT code's own, still provisional projection, and compare only between bonds of the same elements. Bader's charges are left out where their basins are in doubt. Löwdin's depend on the projection, and show only trends.", "added_atoms": [{"atoms": "12 I, bonded to 1 Ge", "height_over_those_Å": 2.16, "Bader_charge_e": -0.28, "Löwdin_charge_e": -0.04, "I–Ge": {"length_Å": 2.529, "range_Å": [2.51, 2.56], "ICOHP_eV": -5.02, "ICOBI": 0.93}}], "lowest_and_highest_added_atom_over_the_starting_top_Å": [-1.35, 2.69], "mean_distance_to_the_nearest_like_added_atom_Å": {"I": 3.85}, "the_surface's_atoms": [{"atoms": "9 Ge, bonded to 1 I of the added atoms", "rise_Å": 0.22, "Bader_charge_e": [0.21, 0.27], "change_of_Löwdin_charge_e": 0.06, "back_bonds_an_atom": {"before": 3.3, "kept": 3.0, "broken": 0.3}, "kept_back_bonds": {"to": "Ge", "length_Å": [2.437, 2.443], "ICOHP_eV": [-5.3, -5.17], "ICOBI": [0.912, 0.853]}}, {"atoms": "3 lifted Ge, bonded to 1 I of the added atoms", "rise_Å": 1.53, "Bader_charge_e": [0.31, 0.27], "change_of_Löwdin_charge_e": 0.04, "back_bonds_an_atom": {"before": 3.0, "kept": 2.0, "broken": 1.0, "new": {"Ge": 1.0}}, "kept_back_bonds": {"to": "Ge", "length_Å": [2.431, 2.445], "ICOHP_eV": [-5.32, -5.03], "ICOBI": [0.921, 0.83]}}], "broken_back_bonds_in_the_cell": 3}, "levels_eV": {"about": "The edges are the highest filled and lowest empty levels on the mesh, from the vacuum over the top face. The whole slab's are often states of its untreated back, so the upper half's take only levels with a third or more of their weight above about the starting slab's middle, and can jump by 1 eV or more as a level crosses that share. They are a thin slab's, which may be surface states, and aren't the bulk's ionisation energy or electron affinity.", "edges": {"r²SCAN+rVV10": {"before": {"whole_slab": [-4.43, -3.41], "upper_half": [-4.43, -3.41]}, "after": {"whole_slab": [-5.3, -4.72], "upper_half": [-5.3, -4.72]}}, "HSE06": {"before": {"whole_slab": [-4.59, -3.19], "upper_half": [-4.59, -3.19]}, "after": {"whole_slab": [-5.56, -4.55], "upper_half": [-5.56, -4.55]}}}, "rise_of_the_vacuum_level_over_the_held_atoms'_potential": {"r²SCAN+rVV10": 0.98, "RPBE": 0.85, "rev-vdW-DF2": 0.87, "HSE06": 1.03}}, "other_structures": {"others_that_r²SCAN+rVV10_relaxed_to_within_0.01_to_0.2_eV_a_cell": 0, "some_with_other_sites_or_bonds (which needn't be the next lowest)": [{"r²SCAN+rVV10_energy_above_this_one_eV_a_cell": 0.39, "added_atoms": "10 I bonded to 1 Ge; 2 I bonded to 2 Ge. Broken bonds of the surface's own: 6. New ones: 4."}, {"r²SCAN+rVV10_energy_above_this_one_eV_a_cell": 1.88, "added_atoms": "12 I bonded to 1 Ge. Broken bonds of the surface's own: 0."}]}, "structure": {"about": "Relaxed in r²SCAN+rVV10, in Cartesian Å, and without its 48 deepest atoms.", "cell": [[12.0, 0.0, 0.0], [0.0, 11.313, 0.0], [0.0, 0.0, 30.0]], "added": ["I 10.00 6.11 15.14", "I 2.00 6.11 15.14", "I 6.00 6.11 15.14", "I 8.00 2.43 13.98", "I 0.00 2.43 13.98", "I 4.00 2.43 13.98", "I 0.00 9.77 13.39", "I 4.00 9.77 13.39", "I 8.00 9.77 13.39", "I 2.00 1.28 11.09", "I 6.00 1.28 11.09", "I 10.00 1.28 11.09"], "others": ["Ge 6.00 5.45 12.72", "Ge 10.00 5.45 12.72", "Ge 2.00 5.45 12.72", "Ge 12.00 4.19 12.11", "Ge 8.00 4.19 12.11", "Ge 4.00 4.19 12.11", "Ge 4.00 8.57 11.18", "Ge 0.00 8.57 11.18", "Ge 8.00 8.57 11.18", "Ge 6.00 7.22 11.10", "Ge 10.00 7.22 11.10", "Ge 2.00 7.22 11.10", "Ge 4.00 4.28 9.50", "Ge 8.00 4.28 9.50", "Ge 0.00 4.28 9.50", "Ge 2.00 5.70 9.20", "Ge 6.00 5.70 9.20", "Ge 10.00 5.70 9.20", "Ge 4.00 9.88 9.13", "Ge 8.00 9.88 9.13", "Ge 0.00 9.88 9.13", "Ge 2.00 11.22 8.98", "Ge 6.00 11.22 8.98", "Ge 10.00 11.22 8.98"]}, "run_times": ["r²SCAN+rVV10 relaxation of the starting surface in our DFT code, with other functionals' single points (84 atoms): 1,181 s on 16 vCPUs (AMD EPYC).", "r²SCAN+rVV10 relaxations of a gas in our DFT code, with other functionals' single points, 7 runs (2 to 5 atoms): 29 to 588 s each on 8 vCPUs (AMD EPYC).", "relaxations with the treatment undone, on the learned potential PET-MAD-S (1.6): 76 s on 16 vCPUs (AMD EPYC).", "r²SCAN+rVV10 relaxations of the surfaces that products leave behind, in our DFT code, with other functionals' single points (82 atoms): 1,580 s on 16 vCPUs (AMD EPYC).", "HSE06 single points in our DFT code, from r²SCAN+rVV10's states, 2 runs (84 atoms): 108 to 240 s each on one H100.", "a look for atoms to remove, on the learned potential PET-MAD-S (1.6): 17 s on 16 vCPUs (Intel Xeon).", "basin hopping on the learned potentials PET-MAD-XS and PET-MAD-S (1.6), 2 runs (84 atoms): 1,559 to 1,637 s each on 16 vCPUs (AMD EPYC, Intel Xeon).", "random changes to structures, with no calculation: 6 s on 4 vCPUs (AMD EPYC).", "relaxations with a learned potential, and not DFT, 3 runs (84 atoms): 1 to 18 s each on one shared H100.", "r²SCAN+rVV10 relaxations of a coverage's candidates in our DFT code, with other functionals' single points (84 atoms): 4,230 s on 16 vCPUs (AMD EPYC).", "r²SCAN+rVV10 relaxations of the surfaces that products leave behind, in our DFT code, with other functionals' single points (82 atoms): 17,907 s on 32 vCPUs (Intel Xeon).", "a look for atoms to remove, on the learned potential PET-MAD-S (1.6): 31 s on 32 vCPUs (AMD EPYC 9755)."]}